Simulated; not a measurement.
{"formula": "Ti6Rh7Al16", "space_group": "Fm-3m", "property": "relaxed structure and formation energy", "method": {"name": "r²SCAN", "program": "dft", "known_error": "On alloys and other crystals with few anions or none in our tests, it missed measured formation enthalpies by 0.05 eV per atom and volumes by 1.5% on average. Its competing phases and elements may have used one too. Put on one zero, their energies agreed within 0.13 meV per atom in nine of ten, but about one magnetic run in fifty ended in another state."}, "notes": ["A learned potential took the relaxation's first steps, and DFT finished it. No distortion of lower symmetry was looked for, except any that an order of spins or orbitals brings, so the crystal may be unstable against one.", "The hull is built from a list of measured and predicted phases of these elements, in the same method. Most of those were relaxed by a learned potential and then loosely by DFT, which in a few left the potential's cell as it was.", "In our tests the cohesive energies of 22 transition metals missed by 0.4 eV per atom on average, and a compound carries its elements' errors in proportion.", "The states at the Fermi level are averaged over about 0.1 eV.", "A label such as Rh1 counts that element's sites, in the structure's order.", "The formation energy is relative to ω-Ti (lower in r²SCAN than its usual form), fcc Rh and fcc Al.", "Our list of phases has no other structure of this formula, so none was compared."], "caution": "Some of these results are doubtful; see the notes after them.", "structure": {"cell": {"a": 12.044}, "sites": [["Ti", "24e", 0.321, 0, 0], ["Rh", "4a", 0, 0, 0], ["Rh", "24d", 0, 0.25, 0.25], ["Al", "32f", 0.1199, 0.1199, 0.1199], ["Al", "32f", 0.341, 0.341, 0.341]], "relaxed_in": "r²SCAN", "before_relaxation": {"source": "a calculated one from the Materials Project", "space_group": "Fm-3m", "cell": {"a": 12.127}, "sites": [["Ti", "24e", 0.322, 0, 0], ["Rh", "4a", 0, 0, 0], ["Rh", "24d", 0, 0.25, 0.25], ["Al", "32f", 0.1202, 0.1202, 0.1202], ["Al", "32f", 0.3423, 0.3423, 0.3423]]}}, "values": {"formation_energy_eV_per_atom": -0.802, "energy_above_hull_meV_per_atom": 19, "cohesive_energy_eV_per_atom": 5.07, "band_gap_eV": 0.0, "states_at_fermi_level_per_eV_per_atom": 0.54, "unenhanced_sommerfeld_coefficient_mJ_per_K2_per_mol_of_atoms": 1.28, "density_g_per_cm3": 5.47, "volume_Å3_per_atom": 15.06, "magnetic_order": "ferromagnetic", "kind_of_order_is_decided_in_this_method": false, "net_moment_μB_per_formula_unit": 0.69, "dimensions_of_bonding": 3, "is_polar": false, "nearest_neighbours_Å": {"Rh–Al": 2.46, "Ti–Al": 2.72}, "neighbours": {"Ti": "8 Al (4 at 2.72 and 4 at 3.17 Å), 4 Ti at 3.05 Å and 4 Rh at 3.13 Å", "Rh1": "8 Al at 2.50 Å [cube]", "Rh2": "8 Al (4 at 2.46 and 4 at 2.64 Å) and 4 Ti at 3.13 Å [icosahedron]", "Al1": "4 Rh (1 at 2.50 and 3 at 2.64 Å), 6 Al (3 at 2.74 and 3 at 2.89 Å) and 3 Ti at 3.17 Å", "Al2": "3 Rh at 2.46 Å, 3 Ti at 2.72 Å and 6 Al (3 at 2.74 and 3 at 3.10 Å) [icosahedron]"}, "lowest_mixture_of_other_formulas": [{"formula": "Ti8Rh7Al15", "space_group": "Imm2", "share_of_atoms": 0.582, "formation_energy_eV_per_atom": -0.83, "structure_is_from": "the Materials Project"}, {"formula": "RhAl", "space_group": "Pm-3m", "share_of_atoms": 0.211, "formation_energy_eV_per_atom": -1.167, "structure_is_from": "the Materials Project"}, {"formula": "TiAl3", "space_group": "I4/mmm", "share_of_atoms": 0.207, "formation_energy_eV_per_atom": -0.44}], "energy_above_that_mixture_meV_per_atom": 19}, "notes_on_the_results": {"notes": ["The relaxed crystal is itself among the listed phases, one from the Materials Project, and the Materials Project or the COD lists a sample in its space group.", "The magnetic order is undecided, since the lowest states are too close to rank with confidence. DFT often gives a metal weak moments that the real one lacks, so this one's may not be real."]}, "run_times": {"relaxation_and_ground_state": ["The learned potential PET-MAD, first guess at the structure, which DFT may not use (29 atoms): 12 s on 4 vCPUs (Intel Xeon).", "r²SCAN single point, 5 runs (29 atoms): from 11 s (4×4×4 k-mesh, light settings) to 20 s (4×4×4 k-mesh, spin-polarised, light settings) on 4 vCPUs (AMD EPYC), summing to 82 s.", "r²SCAN single point, 7 runs: from 7 s (29 atoms, 6×6×6 k-mesh) to 2.1 min (58 atoms, 32 k-points, spin-polarised, light settings) on 16 vCPUs (AMD EPYC), summing to 5.1 min.", "r²SCAN relaxation, 2 runs (29 atoms, 5×5×5 k-mesh, spin-polarised, 4 steps): 19 to 21 s each on 16 vCPUs (AMD EPYC).", "r²SCAN single point with band energies (29 atoms, 6×6×6 k-mesh, bands at 29 k-points, spin-polarised): 21 s on 16 vCPUs (AMD EPYC).", "Together these used 1.7 vCPU-hours."]}}